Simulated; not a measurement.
{"formula": "Ca2Ni15Zn2", "space_group": "R-3m", "property": "Bader charges", "method": {"name": "r²SCAN, with Bader's analysis of the density", "program": "our DFT code", "known_error": "In our tests on over 100 crystals, our DFT code's and VASP's mean charges of an element differed by 0.01 e in the median, and by about 0.3 e at most, in perchlorates, where our DFT code's match a calculation with all the electrons."}, "notes": ["Sites are numbered by element in the order of the structure's list, and are given only where an element's atoms differ by 0.05 e or more.", "A Bader charge is not an oxidation state: in a salt it's usually smaller, and in an alloy it also counts how the atoms share the space.", "Our own script averages the atoms' charges, and gives any maximum of the density on a bond between two like atoms of a non-metal or metalloid to those atoms.", "Electrons between the atoms, as in an electride, count as an atom's unless the density has a maximum there.", "The remaining notes are on the crystal's structure and ground state.", "r²SCAN can give a metal moments that are too large, or that the real one lacks, and can choose the wrong order."], "values": {"mean_charges_e": {"Ca": 1.37, "Ni": -0.22, "Zn": 0.3}, "charges_of_unlike_sites_e": {"Ni1": -0.24, "Ni2": -0.18, "Ni3": -0.25}, "mean_basin_volumes_Å3": {"Ca": 12.2, "Ni": 12.7, "Zn": 11.6}}, "structure": {"cell": {"a": 8.297, "c": 12.019}, "sites": [["Ca", "6c", 0, 0, 0.3479], ["Ni", "9d", 0.5, 0, 0.5], ["Ni", "18f", 0.2934, 0, 0], ["Ni", "18h", 0.1649, 0.8351, 0.1789], ["Zn", "6c", 0, 0, 0.1014]], "relaxed_in": "r²SCAN", "starting_structure": "a calculated one from the Alexandria database"}, "ground_state": {"method": "r²SCAN", "program": "our DFT code", "energy_above_hull_meV_per_atom": 18, "magnetic_order": "ferromagnetic"}, "run_times": {"this_property": ["Our DFT code, r²SCAN single point with Bader charges (19 atoms, 400 k-points, spin-polarised): 84 s on 16 vCPUs (Intel Xeon)."]}}